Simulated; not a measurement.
{"formula": "Pd2Se3", "space_group": "Cmcm", "property": "effective masses", "method": {"name": "r²SCAN+rVV10 without spin–orbit coupling or phonons, as the bare bands' conductivity masses, averaged over each edge's carriers at 300 K", "program": "The DFT code and BoltzTraP2 26.3.1"}, "notes": ["The layers lie in the ac plane.", "A carrier's mass is the harmonic mean over directions.", "The distance to the next band is the least at one k-point, among the states within 0.1 eV of the edge.", "Coordinates of k are in the reciprocal axes of the conventional cell."], "caution": "Some of these results are doubtful; see the notes after them.", "values": {"electron_mass_mₑ": 0.56, "electron_masses_by_direction_mₑ": {"along c": 0.38, "along a": 0.54, "along b": 1.1}, "electron_mass_within_layers_mₑ": 0.45, "electron_density_of_states_mass_mₑ": 1.7, "effective_density_of_conduction_states_at_300_K_per_cm3": 5.6e+19, "conduction_bottom_at": "near k = (0.6, 0, 0.45)", "distance_to_the_next_conduction_band_eV": 0.0, "hole_mass_mₑ": 0.67, "hole_masses_by_direction_mₑ": {"along a": 0.26, "along b": 2.5, "along c": 6.5}, "hole_mass_within_layers_mₑ": 0.49, "hole_density_of_states_mass_mₑ": 1.7, "effective_density_of_valence_states_at_300_K_per_cm3": 5.4e+19, "valence_top_at": "zone-boundary point k = (0, 1, 0)", "distance_to_the_next_valence_band_eV": 0.31}, "structure": {"cell": {"a": 6.091, "b": 12.762, "c": 5.851}, "sites": [["Pd", "8d", 0.25, 0.25, 0], ["Se", "4c", 0, 0.1435, 0.25], ["Se", "8g", 0.1949, 0.4011, 0.25]], "relaxed_in": "r²SCAN+rVV10", "starting_structure": "a calculated one from the Open Quantum Materials Database"}, "ground_state": {"method": "r²SCAN+rVV10", "program": "dft", "energy_above_hull_meV_per_atom": 27, "magnetic_order": "none"}, "notes_on_the_results": {"notes": ["HSE06 puts the conduction bottom at zone-boundary point k = (0, 1, 0), so the electrons' masses may differ from these.", "The gap of these bands, 0.31 eV, is well under HSE06's with spin–orbit coupling, 0.95, so a light band's mass is probably too light.", "The remaining notes are on the crystal's structure and ground state.", "In r²SCAN+rVV10, a gap as narrow as this crystal's is often half the real one, or less."], "on_the_method": {"known_error": "These bands' gap is far from HSE06's, which our tests don't cover, and a light band's mass can then be off by a factor of two or more."}}, "run_times": {"this_property": ["r²SCAN+rVV10 single point with band energies, 6 runs (10 atoms, 90 k-points): from 7 s (bands at 58 k-points) to 14 s (bands at 320 k-points) on 16 vCPUs (AMD EPYC), summing to 70 s.", "r²SCAN+rVV10 single point with band energies (10 atoms, 90 k-points, bands at 1 k-point): 9 s on 4 vCPUs (AMD EPYC).", "BoltzTraP2, band interpolation and Boltzmann transport (10 atoms, 4 bands, 799 irreducible k-points): 20 s on 4 vCPUs (Intel Xeon).", "Together these used 21 vCPU-minutes."]}}